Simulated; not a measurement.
{"formula": "Pd3SbAs", "space_group": "C2/m", "property": "optical response and colour of a metal", "method": {"name": "r²SCAN", "program": "dft", "known_error": "In our tests on 21 metals, its reflectance near 633 nm missed the measured one by 4 percentage points in the median, but by 19 to 28 in copper, TiN and AuAl₂, and in an earlier test by 38 in VN."}, "notes": ["The spectrum is that of independent particles, without local fields or spin–orbit coupling. The free electrons' damping isn't calculated, but taken as 0.1 eV. The transitions between bands are smeared by 0.1 eV, and their lifetimes, which would smooth peaks and dips, are left out.", "A reflectance is a flat surface's at normal incidence, and the colour is that of its mirror reflection in daylight. They and ε are means over polarisations. The film is free-standing and has that mean ε, and the sunlight is AM1.5G. The sphere is far smaller than the wavelength, and a value for a range is a mean over photon energy.", "The lowest plasmon is taken as the first energy at which ε₁ rises through zero with an ε₂ under 2, or under 5 if that zero is sharp. The strongest peak of energy loss can lie far higher. Over 8 eV ε₁ often grazes zero, so the plasmon can be many eV wide, and another zero could have counted. Its energy hasn't been tested against measurement."], "caution": "The crystal's structure or ground state is in some doubt; see the notes after the results.", "values": {"unscreened_plasma_energy_of_free_electrons_eV": 3.78, "least_unscreened_plasma_energy_over_polarisations_eV": 3.13, "polarisation_of_plasmon_and_onset": "in the direction in which the crystal conducts best", "lowest_plasmon_eV": 13.04, "interband_onset_eV": null, "reflectance_percent": {"450 nm": 54, "550 nm": 60, "633 nm": 64, "650 nm": 65}, "permittivity_at_633_nm": {"ε1": -9.3, "ε2": 20}, "interband_ε2": {"0.5 eV": 80, "0.75 eV": 53, "1 eV": 45, "1.25 eV": 39, "1.5 eV": 33, "2 eV": 19, "3 eV": 10, "5 eV": 7.5}, "plasmonic_quality_−ε1/ε2_at_633_nm": 0.47, "colour_CIELAB": {"L*": 82, "a*": 1, "b*": 6, "C*": 6}, "sunlight_absorbed_by_an_opaque_piece_percent": 36, "daylight_through_a_10_nm_film_percent": 25, "width_of_hyperbolic_range_eV": 0.0, "absorption_of_a_small_sphere_in_water_um2_per_um3": {"400 to 700 nm": 18, "700 to 1350 nm": 3.8}, "mean_interband_ε2_from_800_to_2500_nm": 48}, "structure": {"cell": {"a": 12.6, "b": 4.729, "c": 7.306, "beta": 123.86}, "sites": [["Pd", "4i", 0.1241, 0, 0.0289], ["Pd", "4i", 0.2162, 0, 0.7535], ["Pd", "4i", 0.3377, 0, 0.5162], ["Sb", "4i", 0.387, 0, 0.1943], ["As", "4i", 0.0954, 0, 0.3338]], "relaxed_in": "r²SCAN", "starting_structure": "a calculated one from the Alexandria database"}, "ground_state": {"method": "r²SCAN", "program": "dft", "energy_above_hull_meV_per_atom": 62, "magnetic_order": "none"}, "notes_on_the_results": {"notes": ["The free electrons' plasma energy is 3.78 eV (4.2 along b, 3.9 at 52° from c and 3.1 at 18° from a). The plasmon is given for light polarised in the direction in which the crystal conducts best. That polarisation's ε₁ first rises through zero at 0.83 eV, but with an ε₂ of 45 that is too damped to count as a plasmon. The lowest zero that is sharp, or has little loss, is the plasmon at 13.04 eV.", "For light polarised in the direction in which the crystal conducts best, the ε₂ of the transitions between bands is already over 1 at 0.3 eV, the lowest energy that is looked at, so no onset is given. A clear window, in which it stays under 1 just above the plasmon, is looked for only where the plasmon lies under 5 eV.", "At 633 nm, depending on the polarisation, the reflectance runs from 62 to 67%, a contrast of 5 points.", "The absorption of a small sphere of it in water has no strong, clear peak between 0.5 and 5 eV, but rises to 59 μm² per μm³ by 5 eV. The sphere's plasmon needs ε₁ near −3.5 and a small ε₂.", "From 3.41 eV to 5.15 eV, ε₁ is negative for one polarisation and positive for another, and that is the widest of several such stretches. But to count as hyperbolic it has to be larger in size than ε₂ in both, and no such range is 0.05 eV wide. Within that stretch it comes nearest at 4.48 eV, where ε is −1.1 + 8.3i nearly perpendicular to the ab plane and 0.88 + 7.5i at 7° from a.", "The remaining notes are on the crystal's structure and ground state.", "The crystal's relaxation began in space group P-1 with 10 atoms in the primitive cell, and ended within 0.03 Å of the higher symmetry of space group C2/m.", "Started from a learned potential's guess instead, DFT relaxes the crystal into another form, with space group P-1 and 17.92 Å³ per atom, which is 17 meV per atom lower, and which the energy above the hull doesn't count."]}, "run_times": {"this_property": ["r²SCAN single point with independent-particle optics (10 atoms, 336 k-points, 168-point k-mesh for the optics, 170 bands, k·p interpolation between the k-points): 1.9 min on 16 vCPUs (Intel Xeon)."]}}